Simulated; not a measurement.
{"formula": "CaNb2O6", "space_group": "C2/m", "property": "electronic permittivity and Born charges", "method": {"name": "HSE06 perturbation theory, with the ions held, on the structure from r²SCAN", "program": "dft", "known_error": "In our tests of HSE06 on 19 crystals without moments, the electronic permittivity was typically 2% from the measured one, and at worst 35% too low."}, "notes": ["The indices and the reflectance, at normal incidence, hold well below the gap and above the vibrations, and the polarisability is by Clausius and Mossotti's relation. A single permittivity is a mean over directions, and the single index and the reflectance follow from the mean electronic permittivity. The principal indices are listed lowest first, and the birefringence is their spread.", "Tensors have x along a and y in the plane of a and b, and a Born tensor is that of the atom at its site's listed position, with a row for each direction of the field. An element's sites are numbered in the structure's order.", "The structure's stability wasn't tested in HSE06.", "The remaining notes are on the crystal's structure and ground state.", "In a wide-gap oxide of Ti, V, Nb, Ta, Mo or W, the gap in r²SCAN is typically 0 to 15% below the measured edge of absorption, by our tests."], "caution": "The crystal's structure or ground state is in some doubt; see the notes after the results.", "values": {"electronic_permittivity": 3.75, "refractive_index": 1.94, "principal_refractive_indices": [1.825, 1.967, 2.011], "birefringence": 0.186, "reflectance_below_the_gap": 0.102, "electronic_polarisability_Å3_per_formula_unit": 14.2, "electronic_permittivity_tensor": [[3.94, 0, 0.25], [0, 3.87, 0], [0.25, 0, 3.43]], "born_charges_e": [{"site": "Ca", "mean": 2.74, "tensor": [[2.73, 0, -0.35], [0, 2.41, 0], [0.39, 0, 3.09]]}, {"site": "Nb", "mean": 5.54, "tensor": [[6.01, 0, 0.99], [0, 6.24, 0], [0.54, 0, 4.37]]}, {"site": "O1", "mean": -2.16, "tensor": [[-3.67, 0, -0.1], [0, -1.02, 0], [-0.13, 0, -1.8]]}, {"site": "O2", "mean": -2.66, "tensor": [[-1.89, 0, 0.53], [0, -4.87, 0], [0.56, 0, -1.21]]}, {"site": "O3", "mean": -2.09, "tensor": [[-1.81, 0, -1.24], [0, -1.56, 0], [-1.16, 0, -2.91]]}]}, "measured": ["Measured on CaNb2O6 (Pbcn): refractive index 2.19 (along c, immersion in S-Se melts).", "Measured on Ca(NbO3)2 (fersmite, Pbcn): refractive index 2.07 (single crystal, least principal value).", "Measured on CaNb2O6 (fersmite, Pbcn): refractive index 2.08 (at 589 nm, middle principal value, natural mineral, about 6 wt% rare-earth oxides and 2 wt% TiO2)."], "structure": {"cell": {"a": 9.989, "b": 3.816, "c": 7.229, "beta": 115.85}, "sites": [["Ca", "2a", 0, 0, 0], ["Nb", "4i", 0.18, 0, 0.6304], ["O", "4i", 0.0182, 0, 0.6888], ["O", "4i", 0.2993, 0, 0.432], ["O", "4i", 0.3377, 0, 0.8803]], "relaxed_in": "r²SCAN", "starting_structure": "a guess, made by putting other elements into another crystal's structure, and relaxing or resizing it with learned potentials"}, "ground_state": {"method": "r²SCAN", "program": "dft", "energy_above_hull_meV_per_atom": 16, "magnetic_order": "none"}, "notes_on_the_results": {"notes": ["The remaining notes are on the crystal's structure and ground state.", "The crystal's relaxation moved far from the starting structure.", "The crystal lies 16 meV per atom above another structure of this formula, a measured one (COD 9000191) in space group Pbcn."]}, "run_times": {"this_property": ["HSE06 single point (9 atoms, 24 k-points): 6 s on 16 vCPUs (AMD EPYC).", "HSE06 DFPT permittivity and Born charges with their ground state (9 atoms, 24 k-points, further k-points of its own for the field's response): 28 s on 16 vCPUs (AMD EPYC).", "Together these used 9.1 vCPU-minutes."]}}